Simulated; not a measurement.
{"formula": "YNb2Ga2", "space_group": "I4/mmm", "property": "relaxed structure and formation energy", "method": {"name": "r²SCAN", "program": "dft", "known_error": "On alloys and other crystals with few anions or none in our tests, it missed measured formation enthalpies by 0.05 eV per atom and volumes by 1.5% on average. Its competing phases and elements may have used any of our builds. Put on one zero, their energies agreed within 0.13 meV per atom in nine of ten, but about one magnetic run in fifty ended in another state."}, "notes": ["A learned potential took the relaxation's first steps, and DFT finished it. No distortion of lower symmetry was looked for, except any that an order of spins or orbitals brings, so the crystal may be unstable against one.", "The hull is built from a list of measured and predicted phases of these elements, in the same method. Most of those were relaxed by a learned potential and then loosely by DFT, which in a few left the potential's cell as it was.", "In our tests the cohesive energies of 22 transition metals missed by 0.4 eV per atom on average, and a compound carries its elements' errors in proportion.", "The states at the Fermi level are averaged over about 0.1 eV.", "The formation energy is relative to hcp Y (ferromagnetic in r²SCAN, unlike the real metal; the moments lower that metal by about 40 meV per Y atom), bcc Nb and α-Ga.", "Our list of phases has no other structure of this formula, so none was compared."], "values": {"formation_energy_eV_per_atom": -0.445, "energy_above_hull_meV_per_atom": 85, "cohesive_energy_eV_per_atom": 4.98, "band_gap_eV": 0.0, "states_at_fermi_level_per_eV_per_atom": 1.02, "unenhanced_sommerfeld_coefficient_mJ_per_K2_per_mol_of_atoms": 2.42, "density_g_per_cm3": 7.01, "volume_Å3_per_atom": 19.63, "magnetic_order": "none", "dimensions_of_bonding": 3, "is_polar": false, "nearest_neighbours_Å": {"Ga–Ga": 2.45, "Nb–Ga": 2.74, "Y–Ga": 3.06}, "neighbours": {"Y": "8 Ga at 3.06 Å", "Nb": "4 Ga at 2.74 Å and 4 Nb at 2.81 Å", "Ga": "1 Ga at 2.45 Å, 4 Nb at 2.74 Å and 4 Y at 3.06 Å"}, "shortest_distances_of_other_pairs_Å": {"Y–Nb": 3.69, "Y–Y": 3.97}, "lowest_mixture_of_other_formulas": [{"formula": "Nb3Ga2", "space_group": "P4/mbm", "share_of_atoms": 0.5, "formation_energy_eV_per_atom": -0.449, "structure_is_from": "the Materials Project"}, {"formula": "YGa", "space_group": "Cmcm", "share_of_atoms": 0.4, "formation_energy_eV_per_atom": -0.764, "structure_is_from": "the Materials Project"}, {"formula": "Nb", "share_of_atoms": 0.1}], "energy_above_that_mixture_meV_per_atom": 85}, "structure": {"cell": {"a": 3.97, "c": 12.453}, "sites": [["Y", "2a", 0, 0, 0], ["Nb", "4d", 0, 0.5, 0.25], ["Ga", "4e", 0, 0, 0.4015]], "relaxed_in": "r²SCAN", "before_relaxation": {"source": "a calculated one from the Alexandria database", "space_group": "I4/mmm", "cell": {"a": 3.984, "c": 12.549}, "sites": [["Y", "2a", 0, 0, 0], ["Nb", "4d", 0, 0.5, 0.25], ["Ga", "4e", 0, 0, 0.4016]]}}, "notes_on_the_results": {"notes": ["No lower state came from starting with parallel or opposed spins."]}, "run_times": {"relaxation_and_ground_state": ["The learned potential PET-MAD, first guess at the structure, which DFT may not use (5 atoms): 13 s on 4 vCPUs (AMD EPYC).", "r²SCAN single point, 12 runs: from 5 s (5 atoms, 392 k-points, light settings) to 22 s (10 atoms, 200 k-points, spin-polarised, light settings) on 4 vCPUs (AMD EPYC), summing to 2.1 min.", "r²SCAN relaxation (5 atoms, 400 k-points, 7 steps): 12 s on 4 vCPUs (AMD EPYC).", "r²SCAN relaxation (5 atoms, 972 k-points, 4 steps): 8 s on 16 vCPUs (AMD EPYC).", "r²SCAN single point with band energies (5 atoms, 512 k-points, bands at 210 k-points): 12 s on 4 vCPUs (AMD EPYC).", "Together these used 13 vCPU-minutes."]}}